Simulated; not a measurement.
{"series": "Exchange of hydroxide, oxide or water for C₃H₄O₄, to give Ti(IV) with n × malonate, at a net charge of 0", "what_changes": "the number of ligands, n", "about": "These values are gathered from the members' own records, and the series may have further members that aren't given here. A pair of members is compared in the methods that have both. The methods disagree on it if two put it in opposite orders, each by more than any stated margin, and it's otherwise too close to tell if one is within that margin. Signs are counted likewise. A percentage is null where the mean size is within the margin. Agreement between methods doesn't show that they're right.", "quantities": [{"quantity": "log₁₀ K of exchange, with 12 outer waters", "methods_and_checks": ["Single points in def2-TZVPD and SMD water, with any CCSD(T) in a local approximation (DLPNO) and near its basis limit, on B3LYP-D4's structures and vibrations of the lowest forms that a learned potential proposed, at 25 °C. Any CCSD(T) has ωB97M-V's outer waters. All methods share their arrangements, which scatter by about 6 kJ/mol a solute, so small differences between members may be chance. We found too few measured constants of this sort to check it. As a rough guide, this is the check of our binding constants. Against 553 binding constants that were measured, or follow from measured constants, ωB97M-V's values with 12 outer waters were 2.5 powers of ten off on average (50% of their mean size), with a mean error of +1.8.", {"for": ["n = 1"], "about": "The local approximation can err more for a metal's oxo ions than for other species. On seven such reactions it was within 0.04 eV of canonical CCSD(T) for four, and off by 1.0, 2.2 and 2.3 powers of ten for the rest, the last being for HMnO₄'s pKa with no outer waters, which it puts at −2.0 against the canonical −4.3 (about 50% off)."}], "members": [{"member": "n = 1", "note": "[Ti(OH)₄(H₂O)₂] + C₃H₄O₄ ⇌ [TiO(C₃H₂O₄)(H₂O)₃] + 2 H₂O.", "ωB97M-V": 11.0, "PBE0-D3(BJ)": 11.6, "r²SCAN-D4": 9.4}, {"member": "n = 2", "note": "[TiO(C₃H₂O₄)(H₂O)₃] + C₃H₄O₄ ⇌ [Ti(C₃H₃O₄)₂(OH)₂(H₂O)] + H₂O.", "ωB97M-V": 0.3, "PBE0-D3(BJ)": 0.2, "r²SCAN-D4": 1.5}]}, {"quantity": "log₁₀ K of exchange, with no outer waters", "methods_and_checks": ["Single points in def2-TZVPD and SMD water, with any CCSD(T) in a local approximation (DLPNO) and near its basis limit, on B3LYP-D4's structures and vibrations of the lowest forms that a learned potential proposed, at 25 °C. Each species' form was chosen by ωB97M-V, allowing for outer waters, and so needn't be its lowest without them, or in another method. We found too few measured constants of this sort to check it. As a rough guide, this is the check of our binding constants. Against 553 binding constants that were measured, or follow from measured constants, ωB97M-V's values with no outer waters were 9.3 powers of ten off on average (185% of their mean size), with a mean error of +9.3.", {"for": ["n = 1"], "about": "The local approximation can err more for a metal's oxo ions than for other species. On seven such reactions it was within 0.04 eV of canonical CCSD(T) for four, and off by 1.0, 2.2 and 2.3 powers of ten for the rest, the last being for HMnO₄'s pKa with no outer waters, which it puts at −2.0 against the canonical −4.3 (about 50% off)."}], "members": [{"member": "n = 1", "note": "[Ti(OH)₄(H₂O)₂] + C₃H₄O₄ ⇌ [TiO(C₃H₂O₄)(H₂O)₃] + 2 H₂O.", "ωB97M-V": 8.3, "PBE0-D3(BJ)": 8.6, "r²SCAN-D4": 7.0, "LC-ωPBE-D3(BJ)": 10.4}, {"member": "n = 2", "note": "[TiO(C₃H₂O₄)(H₂O)₃] + C₃H₄O₄ ⇌ [Ti(C₃H₃O₄)₂(OH)₂(H₂O)] + H₂O.", "ωB97M-V": 0.5, "PBE0-D3(BJ)": 2.0, "r²SCAN-D4": 3.2, "LC-ωPBE-D3(BJ)": -0.1}]}, {"quantity": "the product's shortest bond from the centre to that ligand, in Å", "methods_and_checks": ["B3LYP-D4 in C-PCM water, with no outer waters. Each species' form was chosen by ωB97M-V, allowing for outer waters, and so needn't be its lowest without them, or in another method."], "members": [{"member": "n = 1", "note": "In [TiO(C₃H₂O₄)(H₂O)₃].", "B3LYP-D4": 1.962}, {"member": "n = 2", "note": "In [Ti(C₃H₃O₄)₂(OH)₂(H₂O)].", "B3LYP-D4": 1.941}]}]}